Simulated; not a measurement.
{"formula": "SrCl2·2H2O", "space_group": "C2/c", "property": "dielectric response", "method": {"name": "r²SCAN perturbation theory for the field, and r²SCAN+rVV10 finite displacements for the vibrations, at 0 K", "program": "dft"}, "notes": ["Harmonic stretches of bonds to H lie several per cent above the real ones.", "Any group that turns in the real crystal, and would add to the static permittivity, is held here in one orientation.", "The indices and the reflectance, at normal incidence, hold well below the gap and above the vibrations, and the polarisability is by Clausius and Mossotti's relation. A single permittivity is a mean over directions, and the single index and the reflectance follow from the mean electronic permittivity. The principal indices are listed lowest first, and the birefringence is their spread.", "Tensors have x along a and y in the plane of a and b, and a Born tensor is that of the atom at its site's listed position, with a row for each direction of the field. An element's sites are numbered in the structure's order.", "The listed frequencies are harmonic, at Γ and transverse, with each degenerate set given once. Stability away from Γ wasn't calculated.", "The remaining notes are on the crystal's structure and ground state.", "The gap in r²SCAN+rVV10 is typically 20 to 30% too narrow, by our tests."], "structure": {"cell": {"a": 11.596, "b": 6.359, "c": 6.633, "beta": 106.23}, "sites": [["Sr", "4e", 0, 0.2391, 0.25], ["O", "8f", 0.1094, 0.0837, 0.9734], ["H", "8f", 0.1222, 0.1966, 0.8799], ["H", "8f", 0.1904, 0.0466, 0.057], ["Cl", "8f", 0.1477, 0.4068, 0.6564]], "relaxed_in": "r²SCAN+rVV10", "starting_structure": "a measured one, of the deuterated compound, from the Crystallography Open Database"}, "values": {"static_permittivity": 6.7, "electronic_permittivity": 2.72, "ionic_permittivity": 3.98, "refractive_index": 1.65, "principal_refractive_indices": [1.623, 1.633, 1.689], "birefringence": 0.066, "reflectance_below_the_gap": 0.06, "electronic_polarisability_Å3_per_formula_unit": 10.2, "static_permittivity_tensor": [[6.15, 0, -0.59], [0, 6.14, 0], [-0.59, 0, 7.82]], "electronic_permittivity_tensor": [[2.64, 0, 0.03], [0, 2.67, 0], [0.03, 0, 2.85]], "born_charges_e": [{"site": "Sr", "mean": 2.46, "tensor": [[2.35, 0, 0], [0, 2.48, 0], [0.04, 0, 2.55]]}, {"site": "O", "mean": -1.23, "tensor": [[-1.03, 0, 0.01], [-0.03, -1.31, 0.08], [0.01, 0.16, -1.37]]}, {"site": "H1", "mean": 0.64, "tensor": [[0.35, 0.12, -0.2], [0.13, 0.77, -0.43], [-0.22, -0.45, 0.79]]}, {"site": "H2", "mean": 0.56, "tensor": [[0.58, -0.06, 0.25], [-0.04, 0.4, 0.03], [0.25, 0.01, 0.72]]}, {"site": "Cl", "mean": -1.2, "tensor": [[-1.08, 0.04, -0.06], [0.05, -1.1, 0.03], [-0.06, -0.02, -1.42]]}], "infrared_active_frequencies_cm-1": [120, 123, 127, 134, 154, 186, 208, 213, 220, 238, 263, 266, 520, 555, 574, 614, 738, 783, 1602, 1617, 3333, 3340, 3558, 3565], "permittivity_that_each_adds": [1.22, 0.14, 0.47, 0.38, 0.48, 0.27, 0.0, 0.36, 0.01, 0.07, 0.02, 0.01, 0.14, 0.09, 0.08, 0.05, 0.09, 0.03, 0.01, 0.0, 0.02, 0.02, 0.0, 0.02], "other_optical_frequencies_cm-1": [47, 95, 106, 119, 123, 140, 141, 166, 196, 201, 202, 208, 210, 302, 308, 474, 514, 572, 647, 739, 746, 1647, 1648, 3331, 3338, 3555, 3556], "highest_polar_longitudinal_frequency_cm-1": 3602}, "measured": ["Measured: refractive index 1.594 (at 589 nm)."], "ground_state": {"method": "r²SCAN+rVV10", "program": "dft", "energy_above_hull_meV_per_atom": 0, "magnetic_order": "none"}, "notes_on_the_results": {"notes": ["Light that passes straight through the layers has indices of 1.633 and 1.678, which differ by 0.045.", "For a field straight across the layers the static permittivity is 5.96. Of the 3.98 that the ions add to the mean permittivity, 1.22 comes from the vibration at 120 cm⁻¹ (kinetic energy 57% Cl and 41% Sr), 0.48 from that at 154 cm⁻¹ (57% Cl, 26% Sr and 16% O) and 0.47 from that at 127 cm⁻¹ (50% Cl, 30% Sr and 17% O). The polar vibrations' mean frequency, weighted by what each adds and taken over inverse squares, is 147 cm⁻¹.", "The lowest optical vibration's kinetic energy is 76% Sr and 12% Cl, and the highest one's 94% H.", "The structure's symmetry forbids piezoelectricity."], "on_the_method": {"known_error": "In our tests against measurements, in r²SCAN, electronic permittivities of main-group and closed-shell compounds were typically 4% too high (65 crystals), and static ones under 20 were 4% off (85, mostly measured at room temperature), but no tested crystal was molecular or hydrogen-bonded."}}, "run_times": {"this_property": ["r²SCAN+rVV10 finite-difference Γ-point phonons with their ground state (18 atoms, 48 k-points): 64 s on 16 vCPUs (AMD EPYC).", "r²SCAN DFPT permittivity and Born charges with their ground state (18 atoms, 48 k-points, further k-points of its own for the field's response): 13 s on 16 vCPUs (AMD EPYC).", "Together these used 21 vCPU-minutes."]}}